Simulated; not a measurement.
{"formula": "Mn2In2O7", "space_group": "Fd-3m", "property": "magnetic ordering temperature, exchange couplings and magnons", "method": {"name": "r²SCAN+U (U = 1.7 eV on Mn) fit to collinear orders' energies, with a classical Monte Carlo", "program": "The DFT code and UppASD 6.0.2", "known_error": "On oxides and fluorides with a U it was mostly too low, and came within a quarter of the measured ordering temperature for 7 of 9 in our first test but only 1 of 11 in a second, where it gave 0.1 to 2 times the measured one, and it was far too high for a ferromagnetic iodide."}, "notes": ["The couplings are from the energies of collinear orders, with the relaxed crystal held. 10 runs were made, in cells of up to 44 atoms. The k-meshes have 25 to 64 points.", "The magnons are from linear spin-wave theory without anisotropy.", "The Curie–Weiss temperature is much rougher than an ordering temperature, and can have the wrong sign where couplings compete.", "A coupling's neighbours are the number of such pairs that an atom of its first site has, on average.", "With the same couplings, quantum spins S would have mean-field and Curie–Weiss temperatures (S + 1)/S times as large as these classical ones.", "With a U the couplings and magnons may still be too strong. Classical spins order too low, which can hide that in the temperature.", "The remaining notes are on the crystal's structure and ground state.", "In our tests on oxides, the gap in r²SCAN with a U missed measured ones by 0.5 eV on average, and was about as often too wide as too narrow.", "r²SCAN+U can choose the wrong magnetic order, or give one to a crystal that really has none."], "caution": "Some of these results are doubtful; see the notes after them.", "structure": {"origin_choice": 2, "cell": {"a": 9.734}, "sites": [["Mn", "16c", 0, 0, 0], ["In", "16d", 0.5, 0.5, 0.5], ["O", "8b", 0.375, 0.375, 0.375], ["O", "48f", 0.3309, 0.125, 0.125]], "relaxed_in": "r²SCAN+U (U = 1.7 eV on Mn)", "starting_structure": "a calculated one from the Materials Project"}, "values": {"curie_temperature_K": 131, "mean_field_temperature_K": 191, "curie_weiss_temperature_K": 191, "model_keeps_the_order": true, "magnon_bandwidth_meV": 44, "spin_wave_stiffness_meV_Å2": 72, "exchange_stiffness_pJ_per_m": 1.5, "mean_spins_with_what_they_induce_μB": {"Mn": 3.0}, "chief_couplings": [{"pair": "Mn–Mn", "distance_Å": 3.44, "neighbours": 6, "J_meV": 7.79}, {"pair": "Mn–Mn", "distance_Å": 5.96, "neighbours": 12, "J_meV": 0.22}]}, "measured": ["The measured magnetic order is ferromagnetic, from the spontaneous magnetisation, at low temperature (Raju et al., Physical Review B, 1994).", "The measured Curie temperature is about 121 K, from the spontaneous magnetisation (Raju et al., Physical Review B, 1994).", "The measured Weiss temperature is 155 K (quoted by Gardner et al., arXiv:0906.3661, 2009).", "A real order can be non-collinear, or repeat over a longer distance than any of the few arrangements that are calculated.", "A measured Weiss temperature is the intercept of a fit, and depends on the range that is fitted and on the crystal field as well as on the exchange.", "Measured: Curie temperature 120 K (pyrochlore)."], "ground_state": {"method": "r²SCAN+U", "program": "dft", "energy_above_hull_meV_per_atom": 0, "magnetic_order": "ferromagnetic"}, "notes_on_the_results": {"notes": ["They are fitted to E = −Σ J e·e over pairs of unit vectors, so a positive J favours parallel spins. There are 4 couplings, out to 6.9 Å, which take in those of longer bonds. Of the couplings, 2 are too small to tell from none, and taken as none. The fit misses the energies by 0.42 meV per spin, where those energies span 33 meV per spin. So large a misfit could hide weak couplings that matter, so the results are rough.", "All of one atom's couplings add up to: Mn +49.4 meV.", "In the model this order is stable against every small turn, so no spiral, canting or other order lies lower."]}, "run_times": {"this_property": ["r²SCAN+U single point, 3 runs (22 atoms, 4×4×4 k-mesh, spin-polarised): 15 to 85 s each on 4 vCPUs, summing to 2.0 min.", "r²SCAN+U single point, 7 runs (44 atoms, spin-polarised): from 19 s to 39 s (both of those: 25 k-points) on 16 vCPUs (AMD EPYC), summing to 3.1 min.", "UppASD, classical Heisenberg Monte Carlo temperature scan with the model's ground state and spin waves (4 spins and 36 couplings per cell, supercells of some thousands of spins): 17 s on 16 vCPUs (AMD EPYC).", "Together these used 62 vCPU-minutes."]}}